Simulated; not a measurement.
{"formula": "Gd2Si2O7", "space_group": "P2_1/c", "property": "vacancy", "of": {"defect": "O vacancy", "site": ["O", "4e", 0.4074, 0.7167, 0.4683], "charge": 0}, "method": {"name": "r²SCAN supercell, relaxed in a fixed cell", "program": "dft", "known_error": "In 25 pure metals the vacancy's energy was 0.3 eV from the measured one on average and up to 1.1 eV off, and O's in twelve oxides 0.8 eV and up to 1.9; no alloy or metallic compound was checked, and of magnetic compounds only two oxides, whose O vacancies were 0.3 and 0.9 eV too high."}, "notes": ["It is in a ferrimagnetic supercell of 88 atoms that repeats every 9.3 Å.", "In the compound the chemical potential of O is at most its element's, and wherever it is lower, the vacancy costs less by as much.", "Only the neutral defect was calculated, though in a crystal with a gap a charged one may cost less.", "An element's sites are numbered in the order in which the structure lists them.", "The remaining notes are on the crystal's structure and ground state.", "The measured crystal that matches it was made under high pressure, and may be only metastable at normal pressure.", "A real form can lie above another if it is made at high pressure or temperature. DFT can also misrank two forms, as r²SCAN puts rutile above anatase, and hcp Co above bcc.", "The gap in r²SCAN is typically 20 to 30% too narrow, by our tests.", "r²SCAN can choose the wrong magnetic order, or give one to a crystal that really has none."], "caution": "The crystal's structure or ground state is in some doubt; see the notes after the results.", "values": {"formation_energy_with_its_atom_put_in_its_element_eV": 5.7, "the_same_with_no_atom_moved_eV": 6.55, "element_as": "O₂ molecules", "change_of_net_moment_muB": 0.0}, "structure": {"cell": {"a": 6.561, "b": 6.658, "c": 12.551, "beta": 107.79}, "sites": [["Gd", "4e", 0.0284, 0.1084, 0.3624], ["Gd", "4e", 0.3483, 0.1783, 0.1545], ["Si", "4e", 0.2098, 0.5766, 0.3894], ["Si", "4e", 0.3967, 0.674, 0.085], ["O", "4e", 0.0033, 0.7217, 0.3328], ["O", "4e", 0.1619, 0.108, 0.9601], ["O", "4e", 0.2241, 0.0113, 0.5487], ["O", "4e", 0.2901, 0.6685, 0.6505], ["O", "4e", 0.2972, 0.5092, 0.2873], ["O", "4e", 0.3742, 0.0901, 0.341], ["O", "4e", 0.4074, 0.7167, 0.4683]], "relaxed_in": "r²SCAN", "starting_structure": "a measured one from the Crystallography Open Database"}, "ground_state": {"method": "r²SCAN", "program": "dft", "energy_above_hull_meV_per_atom": 12, "magnetic_order": "ferrimagnetic", "kind_of_order_is_decided_in_this_method": false}, "notes_on_the_results": {"notes": ["Of the sites that DFT relaxed, the cheapest is O7.", "Relaxing moves the nearest atoms: 2 Si by 0.11 to 0.25 Å inwards. The only distance that shortens by 0.4 Å or more, to under 3.6 Å, is Si–Si, from 2.91 to 2.42 Å.", "The crystal's gap in r²SCAN is 4.52 eV, and the vacancy leaves 2.0 electrons in it, about 0.7 eV above the valence band.", "A learned potential (PET-OMat) gave DFT its first guesses, and found no other low minimum by pushing the atoms around this vacancy. From the undistorted crystal, DFT reached the same energy. Also relaxed: O2, 0.17 eV higher (its largest move is Si's 0.22 Å and its highest filled level lies about 1.9 eV above the valence band); O5, 0.18 eV higher (its largest move is Si's 0.16 Å and its highest filled level lies about 1.9 eV above the valence band); O4, 0.26 eV higher (its largest move is Si's 0.19 Å and its highest filled level lies about 2.0 eV above the valence band); O6, 0.32 eV higher; O1, 0.57 eV higher; O3, 0.63 eV higher.", "The remaining notes are on the crystal's structure and ground state.", "The crystal lies 12 meV per atom above another structure of this formula, a measured one (COD 8103805) in space group P-1.", "The magnetic order is undecided, since the lowest states are too close to rank with confidence. Its opposed Gd moments are equal, as in an antiferromagnet, and it counts as ferrimagnetic only because no symmetry relates their sites."]}, "run_times": {"this_property": ["The learned potential PET-OMat, relaxations of a supercell with a vacancy (87 atoms, 7 defect positions): 2.3 min on 16 vCPUs (AMD EPYC).", "r²SCAN relaxation in a fixed cell, 6 runs (87 atoms, 9 k-points, spin-polarised): from 57 s (5 steps) to 2.3 min (7 steps) on 16 vCPUs, summing to 9.0 min.", "r²SCAN relaxation in a fixed cell, 3 runs (9 k-points, spin-polarised): from 7 s to 8 s (both of those: 87 atoms, 7 steps) on one H100 GPU, summing to 23 s.", "r²SCAN single point, 7 runs (spin-polarised): from 29 s (44 atoms, 18 k-points) to 5.5 min (87 atoms, 9 k-points) on 4 vCPUs, summing to 21 min.", "r²SCAN single point, 3 runs (87 atoms, spin-polarised): from 5 s (9 k-points) to 6 s (18 k-points) on one H100 GPU, summing to 16 s.", "Together these used 4.4 vCPU-hours and 39 s of an H100.", "Its runs, timed or not, include those on the perfect crystal, but not any shared ones behind its element's energy."]}}